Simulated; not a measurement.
{"formula": "Zn2GaCr3Se8", "space_group": "R-3m", "property": "relaxed structure and formation energy", "method": {"name": "r²SCAN", "program": "dft", "known_error": "On compounds other than oxides and halides in our tests, it missed measured formation enthalpies by 0.06 eV per atom and volumes by 1.6% on average. Its competing phases and elements may have used any of our builds. Put on one zero, their energies agreed within 0.13 meV per atom in nine of ten, but about one magnetic run in fifty ended in another state."}, "notes": ["A learned potential took the relaxation's first steps, and DFT finished it. No distortion of lower symmetry was looked for, except any that an order of spins or orbitals brings, so the crystal may be unstable against one.", "The hull is built from a list of measured and predicted phases of these elements, in the same method. Most of those were relaxed by a learned potential and then loosely by DFT, which in a few left the potential's cell as it was.", "In our tests the cohesive energies of 22 transition metals missed by 0.4 eV per atom on average, and a compound carries its elements' errors in proportion.", "A label such as Se1 counts that element's sites, in the structure's order.", "Our list of phases has no other structure of this formula, so none was compared.", "The relaxed crystal is itself among the listed phases, one from the Materials Project.", "Its gap is called direct or indirect in the zone of the magnetic cell, which is twice as large as the crystal's primitive cell and folds its bands.", "r²SCAN can choose the wrong magnetic order, or give one to a crystal that really has none."], "caution": "Some of these results are doubtful; see the notes after them.", "structure": {"cell": {"a": 7.477, "c": 18.322}, "sites": [["Zn", "6c", 0, 0, 0.376], ["Ga", "3a", 0, 0, 0], ["Cr", "9d", 0.5, 0, 0.5], ["Se", "6c", 0, 0, 0.2411], ["Se", "18h", 0.1551, 0.8449, 0.0879]], "relaxed_in": "r²SCAN", "before_relaxation": {"source": "a calculated one from the Materials Project", "space_group": "R-3m", "cell": {"a": 7.532, "c": 18.488}, "sites": [["Zn", "6c", 0, 0, 0.3755], ["Ga", "3a", 0, 0, 0], ["Cr", "9d", 0.5, 0, 0.5], ["Se", "6c", 0, 0, 0.2395], ["Se", "18h", 0.1545, 0.8455, 0.0888]]}}, "values": {"formation_energy_eV_per_atom": -0.81, "energy_above_hull_meV_per_atom": 34, "cohesive_energy_eV_per_atom": 3.41, "band_gap_eV": 0.86, "gap_is_direct": true, "least_direct_gap_eV": 0.86, "density_g_per_cm3": 5.55, "volume_Å3_per_atom": 21.12, "magnetic_order": "antiferromagnetic", "kind_of_order_is_decided_in_this_method": true, "net_moment_μB_per_formula_unit": 0.0, "dimensions_of_bonding": 3, "is_polar": false, "nearest_neighbours_Å": {"Zn–Se": 2.45, "Cr–Se": 2.54, "Ga–Se": 2.57}, "neighbours": {"Zn": "4 Se (3 at 2.45 and 1 at 2.47 Å) [ZnSe₄ tetrahedron]", "Ga": "6 Se at 2.57 Å [GaSe₆ octahedron, angles 85 to 95°]", "Cr": "6 Se (4 at 2.54 and 2 at 2.55 Å) [CrSe₆ octahedron, angles 85 to 95°]", "Se1": "1 Zn at 2.47 Å and 3 Cr at 2.55 Å", "Se2": "1 Zn at 2.45 Å, 2 Cr at 2.54 Å and 1 Ga at 2.57 Å"}, "shortest_distances_of_other_pairs_Å": {"Cr–Cr": 3.74, "Ga–Cr": 3.74}, "lowest_mixture_of_other_formulas": [{"formula": "ZnCr2Se4", "space_group": "Fd-3m", "share_of_atoms": 0.75, "formation_energy_eV_per_atom": -0.869, "structure_is_from": "the Materials Project"}, {"formula": "ZnGa2Se4", "space_group": "I-4", "share_of_atoms": 0.25, "formation_energy_eV_per_atom": -0.772, "structure_is_from": "the Materials Project"}], "energy_above_that_mixture_meV_per_atom": 34}, "notes_on_the_results": {"notes": ["Through its 4 Se, Zn shares corners with 3 Ga and 9 Cr. Through its 6 Se, Ga shares edges with 6 Cr, and corners with 6 Zn. Through its 6 Se, Cr shares edges with 2 Ga and 4 Cr, and corners with 6 Zn.", "The formation energy is relative to hcp Zn, α-Ga, antiferromagnetic bcc Cr and trigonal Se.", "Without a U, the gap in r²SCAN of a compound with moments on an open d shell can be several times too narrow."]}, "run_times": {"relaxation_and_ground_state": ["The learned potential PET-OMat, first guess at the structure, which DFT may not use (14 atoms): 7 s on 4 vCPUs (Intel Xeon).", "r²SCAN single point, 6 runs (14 atoms): from 15 s (4×4×4 k-mesh, light settings) to 69 s (5×5×5 k-mesh, spin-polarised) on 4 vCPUs, summing to 3.7 min.", "r²SCAN single point, 6 runs (28 atoms, spin-polarised): from 11 s to 25 s (both of those: 32 k-points, light settings) on 16 vCPUs (AMD EPYC), summing to 1.9 min.", "r²SCAN relaxation (14 atoms, 4×4×4 k-mesh, spin-polarised, 5 steps): 15 s on 16 vCPUs (AMD EPYC).", "r²SCAN single point with band energies, 2 runs (28 atoms, 64 k-points, spin-polarised): 14 s (bands at 3 k-points) and 45 s (bands at 39 k-points) on 16 vCPUs (AMD EPYC).", "Together these used 65 vCPU-minutes."]}}